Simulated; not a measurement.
{"formula": "NiMnSc2O6", "space_group": "P2_1/c", "property": "surface energy and band edges", "of": {"face": "(1 1 1)", "termination": "3 O, with 2 O at 0.31 Å beneath it as cut"}, "method": {"name": "r²SCAN+U (U = 2.4 eV on Ni and 1.7 eV on Mn) on a slab, with HSE06 for the band edges that are marked so", "program": "dft", "known_error": "Magnets with a gap are untested, and on ten faces of other crystals ionisation energies were on average 0.8 eV too low in r²SCAN and 0.4 eV off in HSE06, and up to 1.7 and 1.1 too low. No slab in those tests had a U."}, "notes": ["The slab was started in the crystal's magnetic order, and no other was tried at the face.", "The band edges are the crystal's own, and leave out the face's states in the gap.", "The moments are sizes, for each element's outermost atoms, however deep those lie. Each is within a sphere whose radius is about 0.4 of its atom's shortest bond, so a change in that bond at the face changes the value by that alone.", "The cut breaks 15.9 Sc–O (2.10 to 2.74 Å), 5.3 Mn–O (1.88 to 1.91 Å) and 5.3 Ni–O (2.08 Å) bonds per nm², for the two new faces together.", "With a U, the d or f electrons at a face may have several states, and no other was sought.", "The slab is bare and stoichiometric. A learned potential (PET-OMat) chose its cut and starting positions, from which r²SCAN+U relaxed it, with its middle held. A reconstruction may have been missed.", "The remaining notes are on the crystal's structure and ground state.", "In our tests on oxides, the gap in r²SCAN with a U missed measured ones by 0.5 eV on average, and was about as often too wide as too narrow.", "r²SCAN+U can choose the wrong magnetic order, or give one to a crystal that really has none."], "structure": {"cell": {"a": 4.997, "b": 5.346, "c": 8.85, "beta": 123.5}, "sites": [["Ni", "2a", 0, 0, 0], ["Mn", "2d", 0.5, 0, 0.5], ["Sc", "4e", 0.2184, 0.0749, 0.7458], ["O", "4e", 0.1305, 0.1824, 0.4359], ["O", "4e", 0.2486, 0.7024, 0.4241], ["O", "4e", 0.3997, 0.0597, 0.2608]], "relaxed_in": "r²SCAN+U (U = 2.4 eV on Ni and 1.7 eV on Mn)", "starting_structure": "a calculated one from the Materials Project", "slab": {"atoms": 120, "thickness_A": 15.7, "surface_cell": {"a": 7.32, "b": 10.34, "gamma": 93.2}}}, "values": {"surface_energy_J_per_m2": 1.49, "ionisation_energy_eV": 6.73, "electron_affinity_eV": 4.59, "ionisation_energy_hse06_eV": 7.29, "electron_affinity_hse06_eV": 4.16, "gap_at_face_eV": 1.05, "filled_surface_states_above_valence_top_eV": 0.42, "empty_surface_states_below_conduction_bottom_eV": 0.67, "tensile_surface_stress_averaged_over_directions_N_per_m": 1.7, "outer_atoms_move_out_from_slab_middle_A": {"O": -0.09}, "moment_within_spheres_of_topmost_atoms_μB": {"Mn": 2.54, "Ni": 1.62}, "their_moment_within_spheres_in_the_crystal_μB": {"Mn": 2.65, "Ni": 1.65}}, "ground_state": {"method": "r²SCAN+U", "program": "dft", "energy_above_hull_meV_per_atom": 22, "magnetic_order": "ferromagnetic"}, "run_times": {"this_property": ["The learned potential PET-OMat, first guess at the structure, which DFT may not use (20 atoms): 14 s on 4 vCPUs (AMD EPYC).", "The learned potential PET-OMat, screening and relaxations of candidate slabs, 4 runs: from 3.1 min (at most 96 atoms, 1 face) to 12 min (at most 200 atoms, 2 faces) on 16 vCPUs (AMD EPYC), summing to 25 min.", "r²SCAN+U relaxation in a fixed cell (80 atoms, 6 k-points, spin-polarised, cell with vacuum, 6 steps): 1.9 min on 16 vCPUs (AMD EPYC).", "r²SCAN+U single point, 3 runs (spin-polarised): from 19 s (20 atoms, 75 k-points) to 2.1 min (80 atoms, 6 k-points, cell with vacuum) on 4 vCPUs (Intel Xeon 6975P-C), summing to 2.7 min.", "r²SCAN+U relaxation in a fixed cell, 5 runs (spin-polarised, cell with vacuum): from 54 s (40 atoms, 12 k-points, 7 steps) to 3.0 min (120 atoms, 6 k-points, 6 steps) on 16 vCPUs (AMD EPYC), summing to 7.2 min.", "r²SCAN+U single point, 15 runs (spin-polarised): from 12 s (20 atoms, 80 k-points) to 13 min (60 atoms, 121 k-points, cell with vacuum) on 16 vCPUs (AMD EPYC), summing to 33 min.", "r²SCAN+U single point (120 atoms, 66 k-points, spin-polarised, cell with vacuum): 23 min on 32 vCPUs (AMD EPYC).", "r²SCAN+U single point with band energies, 3 runs (spin-polarised, cell with vacuum): from 2.4 min (60 atoms, 15 k-points, bands at 29 k-points) to 4.8 min (120 atoms, 6 k-points, bands at 17 k-points) on 16 vCPUs (AMD EPYC), summing to 9.6 min.", "r²SCAN+U single point with band energies (20 atoms, 36 k-points, bands at 1 k-point, spin-polarised): 19 s on 4 vCPUs (AMD EPYC).", "HSE06 single point with band energies (20 atoms, 36 k-points, bands at 8 k-points, spin-polarised): 55 s on 16 vCPUs (AMD EPYC).", "HSE06 single point, 3 runs (spin-polarised, cell with vacuum): from 2.6 min (40 atoms, 6 k-points) to 5.8 min (80 atoms, 4 k-points) on 16 vCPUs (AMD EPYC), summing to 11 min.", "Together these used 36 vCPU-hours.", "These runs were for 5 cuts of its faces together."]}}